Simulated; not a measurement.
{"film": "phosphosilicate glass with one P to eight Si", "gas": "HBr", "bond": "P–O", "reaction": "P–O + HBr → P–Br + H–O", "method": "Plane-wave PAW DFT in VASP 6.6.1, at Γ, in fixed periodic cells with one molecule and no spin. The learned potential PET-MAD, with D3(BJ), proposed paths from each bond's roomiest sides, chose the bonds that DFT repeats, and chose the optimiser's steps. r²SCAN+rVV10 converged every minimum and saddle on its own forces at 400 eV, and relaxed down both sides of each saddle. Vibrations, and the energies that an outcome or a doubt quotes, are also at those settings. The other energies are single points at those structures, at 600 eV and with harder PAW datasets for most non-metals, in r²SCAN+rVV10, r²SCAN, rev-vdW-DF2 and PBE0-D3(BJ), of which the last three may prefer other structures. The top and the products were also tried as a triplet and with opposed spins, in r²SCAN+rVV10.", "cells": "The film is modelled by 5 periodic cells, with no surface, which were chosen from 12 for a low energy and a wide gap. Each was built from chosen groups, with no dangling bond, by Wooten, Winer and Weaire's bond switching on our own rough springs, at a chosen 2.2 g/cm³, so its chemistry is assumed, and a deposited film has more defects. The learned potential PET-MAD-S 1.6 then relaxed each, with or without a brief anneal, and kept whichever of 50 or more local disturbances lowered it, and r²SCAN+rVV10 relaxed it to zero stress. This record uses 3 of them, with their atoms relaxed again in VASP.", "atoms_in_a_cell": {"Si": 32, "P": 4, "O": 74}, "check_against_measurements": "These reactions missed our check against the literature, which is thin, and covers only H₂O and H₂ at Si–O, Ge–O, Si–Si and Si–N. With zero-point energies, r²SCAN+rVV10's lowest energies of reaction were 0.5 to 1.6 eV under four measured enthalpies, in silica, a sodium silicate and amorphous silicon, with one sign right. That mean error of 1.1 eV, or 530% of their size, misses both our first mark of 35% and the looser 0.3 eV that replaced it. Looking afterwards, we found each measured value between our lowest and typical ones, so these quickly made cells' most strained bonds are probably weaker than those that such measurements see. Only two of three measured orders were right, as H₂ came out harder to free from silicon than from its nitride. Two barriers met their mark of 25% on average, which says little: H₂'s release from silicon was 36% too high, and SiO₂'s typical barrier for H₂O matched a value that a model only extrapolates from the growth of cracks.", "known_errors": "In 14 such reactions of small molecules, all four functionals put the top too low against CCSD(T), by 0.16 to 0.23 eV on average (12 to 18%). So their agreement doesn't bound the error, and a rate may be 10³ to 10⁴ times too high at 25 °C, though tunnelling would raise the true one. Their energies of reaction were 0.03 to 0.05 eV off (4 to 8%). At 26 bonds in films, none of them a sulphide or selenide, our second DFT code agreed in r²SCAN+rVV10 to about 0.01 eV (1 to 2%). So did a 2×2×2 mesh, but for In₂O₃ and silicon's Si–Si, where it was 0.05 to 0.08 eV higher (3 to 13%). The search can miss the molecule's lowest pose near a bond, which leaves a barrier too low. The rest is by the learned potential. In a cell twice as wide, tops moved by 0.05 eV on average (3%) and products by 0.08 eV (13%), mostly down. The choice of random bonds leaves a typical value unsure by about 0.2 eV (11% of a top, and 27% of an energy of reaction), and a lowest value depends on these cells' few most strained bonds. In eight cases of silicon's compounds with no metal, a search with twice the effort moved no lowest or median top or energy of reaction by over 0.07 eV (7% of their mean size).", "definitions": "The molecule H–Y splits across one of the film's bonds M–X, to give M–Y and X–H. Here M is P, X is O, and Y is the molecule's Br. Paths on which the molecule first adds to M's P=O, whose O then passes H to X, were searched too. Energies over the free gas include the strain of making room in a cell of fixed volume, which a surface would spare, and which can outweigh the bonds' own energies in a dense film or for a large molecule. The molecule reacts alone, inside the film. A second molecule, a surface, a charge or a radical can lower the barrier greatly. Other reactions, as where H goes to an atom that isn't bonded to M, weren't searched, and may be easier or end lower. These products too may lie lower once they have moved further apart. The top is the path's highest saddle, and the barrier counts from the lowest minimum found before it, which is usually the intact molecule near the bond or bound to M. Its way through the film to that minimum isn't included, and may be the slower step. The potential also proposed other forms of the molecule and of the products near the path's two ends, and the ways between those and the path weren't followed. The energy of reaction is that of the products' lowest form found. Where the film relaxed lower once the gas was taken away, energies count from that. Rates are for one bond, by harmonic transition-state theory, with no tunnelling or back reaction. Only the molecule, M, X and X's own H vibrate, none more softly than 60 cm⁻¹. A prefactor goes with the barrier as given, and so holds the zero-point term. The rate at 1 bar is the rate once there times the chance that a molecule is there, in equilibrium with an ideal gas, and free energies have each gas at 1 bar. The film needn't last at these temperatures.", "search": "The cells have 36 such bonds. The potential searched 24 at random, and 12 more whose tops or products were their cell's lowest in a quicker look at the rest. At the random ones it found a saddle at 23 and the molecule splitting at another bond first at 1. Those counts aren't DFT's. At each bond with a barrier the potential then tried eight more poses of the intact molecule, and any in which the film had moved far or settled was passed over. DFT relaxed the lowest if it looked likely to add at least 0.08 eV and a tenth to the barrier, beyond any lasting change of the film at the path's start. The potential also tried these bonds' products with Y and P's terminal O exchanged, and DFT relaxed any clearly lower form. Where like gases had a path by way of P=O at a bond, their saddles were tried there too, and the run times include those gases' searches. A bond's products may be those of another path there, with Y on another side of P.", "summary_eV": {"the lowest top over the free gas": {"r²SCAN+rVV10": 1.24, "r²SCAN": 1.56, "rev-vdW-DF2": 1.15, "PBE0-D3(BJ)": 1.25}, "the barrier at the bond with the lowest top": {"r²SCAN+rVV10": 1.57, "r²SCAN": 1.58, "rev-vdW-DF2": 1.39, "PBE0-D3(BJ)": 1.59}, "the lowest energy of reaction": {"r²SCAN+rVV10": -0.21, "r²SCAN": 0.09, "rev-vdW-DF2": -0.21, "PBE0-D3(BJ)": -0.23}, "a typical top over the free gas": {"r²SCAN+rVV10": 2.02, "r²SCAN": 2.37, "rev-vdW-DF2": 1.98, "PBE0-D3(BJ)": 2.06, "note": "It's over 3 bonds. A doubt at one of them: The path's stretches weren't all joined by saddles' own descents, so it may have a further hump. A doubt at one of them: The path's stretches weren't all joined by saddles' own descents, so it may have a further hump."}, "a typical barrier": {"r²SCAN+rVV10": 2.42, "r²SCAN": 2.45, "rev-vdW-DF2": 2.33, "PBE0-D3(BJ)": 2.46, "note": "It's over 3 bonds. A doubt at one of them: The path's stretches weren't all joined by saddles' own descents, so it may have a further hump. A doubt at one of them: The path's stretches weren't all joined by saddles' own descents, so it may have a further hump."}, "a typical energy of reaction": {"r²SCAN+rVV10": 0.78, "r²SCAN": 1.12, "rev-vdW-DF2": 0.73, "PBE0-D3(BJ)": 0.79, "note": "It's over 3 bonds."}}, "methods_agree_on": {"the sign of the lowest energy of reaction": false, "the sign of a typical energy of reaction": true, "the order of the bonds' tops": false, "the order of their energies of reaction": true}, "bonds": [{"cell": 1, "atoms_M_and_X": [33, 82], "chosen_for": "a low top", "outcome": "The path has 2 saddles. With the rest of the film held, the reacting atoms have no unstable vibration at the top, so their softest stands in for it, and any rate is rougher.", "over_the_free_gas_and_the_bare_film_eV": {"before the top": {"r²SCAN+rVV10": -0.1, "r²SCAN": 0.26, "rev-vdW-DF2": 0.1, "PBE0-D3(BJ)": -0.04}, "top": {"r²SCAN+rVV10": 1.28, "r²SCAN": 1.67, "rev-vdW-DF2": 1.27, "PBE0-D3(BJ)": 1.35}, "products": {"r²SCAN+rVV10": 0.82, "r²SCAN": 1.21, "rev-vdW-DF2": 0.87, "PBE0-D3(BJ)": 0.89}}, "barrier_eV": {"r²SCAN+rVV10": 1.38, "r²SCAN": 1.41, "rev-vdW-DF2": 1.16, "PBE0-D3(BJ)": 1.39}, "r²SCAN+rVV10": {"zero-point_energies_to_add_eV": {"before the top": 0.04, "top": 0.12, "products": 0.14}, "each_step's_start,_saddle_and_end_over_the_path's_start,_at_the_search's_settings,_eV": [[0.0, 1.01, 0.71], [1.06, 1.48, 1.03]], "bare_film": {"M's_neighbours_Å": "O 1.45, O 1.55, O 1.58, O 1.60", "X's_neighbours_Å": "P 1.59, P 1.60", "angles_at_X_from_M_degrees": [133], "distances_Å": {"M–X": 1.6}, "Bader_charges": {"M": 3.76, "X": -1.57}, "gap_at_Γ_eV": {"r²SCAN+rVV10": 5.77, "PBE0-D3(BJ)": 7.79}}, "before the top": {"distances_Å": {"M–X": 1.56, "M–Y": 3.42, "Y–H": 1.69, "X–H": 2.77}, "Bader_charges": {"M": 3.8, "X": -1.57, "Y": -0.57, "H": 0.51}, "Y's_neighbours_Å": "H 1.69", "gap_at_Γ_eV": {"r²SCAN+rVV10": 4.65, "PBE0-D3(BJ)": 6.32}}, "top": {"distances_Å": {"M–X": 2.35, "M–Y": 2.15, "Y–H": 3.35, "X–H": 1.57}, "Bader_charges": {"M": 3.23, "X": -1.49, "Y": -0.24, "H": 0.69}, "other_bonds_changed": {"made": {"O–H(H)": 1}}, "gap_at_Γ_eV": {"r²SCAN+rVV10": 4.43, "PBE0-D3(BJ)": 6.44}}, "products": {"distances_Å": {"M–X": 2.88, "M–Y": 2.17, "Y–H": 3.33, "X–H": 1.01}, "Bader_charges": {"M": 3.3, "X": -1.47, "Y": -0.33, "H": 0.69}, "Y's_neighbours_Å": "P 2.17", "gap_at_Γ_eV": {"r²SCAN+rVV10": 5.27, "PBE0-D3(BJ)": 7.18}}, "atoms_about_M_at_the_top_Å": "P(M) 0.00 0.00 0.00; O -0.04 -1.48 -0.41; O 0.46 1.00 -1.08; O 1.26 0.11 0.95; H(H) -0.32 0.96 -1.73; Br(Y) -1.58 0.55 1.34; O(X) -1.64 0.13 -1.68; P 1.31 -0.57 2.41; P -2.99 0.81 -1.55; O -2.56 -2.40 -0.46; O -3.08 2.11 -0.88; O -3.99 -0.23 -0.93; O -3.50 0.90 -3.05", "rates": {"25 °C": {"log10_prefactor_per_s": 10.9, "log10_rate_once_there_per_s": -12.5, "log10_rate_at_1_bar_per_s": -19.2, "its_range_over_the_methods": [-25.7, -18.9], "free_energy_of_reaction_eV": 1.42}, "400 °C": {"log10_prefactor_per_s": 11.7, "log10_rate_once_there_per_s": 1.3, "log10_rate_at_1_bar_per_s": -6.1, "its_range_over_the_methods": [-9.0, -6.0], "free_energy_of_reaction_eV": 2.03}, "900 °C": {"log10_prefactor_per_s": 11.9, "log10_rate_once_there_per_s": 6.0, "log10_rate_at_1_bar_per_s": -1.6, "its_range_over_the_methods": [-3.2, -1.5], "free_energy_of_reaction_eV": 2.81}}}, "doubts": ["Some of these results are doubtful; see the notes after them."], "notes_on_the_results": {"doubts": ["The path's stretches weren't all joined by saddles' own descents, so it may have a further hump."]}}, {"cell": 1, "atoms_M_and_X": [34, 98], "chosen_for": "low products", "outcome": "The path has 2 saddles. The products' lowest form is 0.24 eV under the path's own end.", "over_the_free_gas_and_the_bare_film_eV": {"before the top": {"r²SCAN+rVV10": 0.09, "r²SCAN": 0.45, "rev-vdW-DF2": 0.23, "PBE0-D3(BJ)": 0.16}, "top": {"r²SCAN+rVV10": 1.29, "r²SCAN": 1.61, "rev-vdW-DF2": 1.23, "PBE0-D3(BJ)": 1.29}, "products": {"r²SCAN+rVV10": -0.13, "r²SCAN": 0.18, "rev-vdW-DF2": -0.16, "PBE0-D3(BJ)": -0.15}}, "barrier_eV": {"r²SCAN+rVV10": 1.2, "r²SCAN": 1.17, "rev-vdW-DF2": 1.0, "PBE0-D3(BJ)": 1.13}, "r²SCAN+rVV10": {"zero-point_energies_to_add_eV": {"before the top": 0.04, "top": 0.09, "products": 0.14}, "top's_imaginary_wavenumber_with_the_rest_of_the_film_held_per_cm": 113, "each_step's_start,_saddle_and_end_over_the_path's_start,_at_the_search's_settings,_eV": [[0.0, 0.77, 0.71], [0.66, 1.25, 0.08]], "bare_film": {"M's_neighbours_Å": "O 1.45, O 1.55, O 1.57, O 1.58", "X's_neighbours_Å": "P 1.58, Si 1.64", "angles_at_X_from_M_degrees": [143], "distances_Å": {"M–X": 1.58}, "Bader_charges": {"M": 3.77, "X": -1.61}, "gap_at_Γ_eV": {"r²SCAN+rVV10": 5.77, "PBE0-D3(BJ)": 7.79}}, "before the top": {"distances_Å": {"M–X": 1.56, "M–Y": 3.67, "Y–H": 1.58, "X–H": 3.42}, "Bader_charges": {"M": 3.8, "X": -1.6, "Y": -0.5, "H": 0.45}, "Y's_neighbours_Å": "H 1.58", "gap_at_Γ_eV": {"r²SCAN+rVV10": 4.25, "PBE0-D3(BJ)": 5.94}}, "top": {"distances_Å": {"M–X": 2.2, "M–Y": 2.2, "Y–H": 3.79, "X–H": 1.57}, "Bader_charges": {"M": 3.37, "X": -1.53, "Y": -0.37, "H": 0.68}, "other_bonds_changed": {"made": {"O–H(H)": 1}}, "gap_at_Γ_eV": {"r²SCAN+rVV10": 5.39, "PBE0-D3(BJ)": 7.34}}, "products": {"distances_Å": {"M–X": 3.44, "M–Y": 2.19, "Y–H": 5.51, "X–H": 0.98}, "Bader_charges": {"M": 3.33, "X": -1.48, "Y": -0.38, "H": 0.68}, "Y's_neighbours_Å": "P 2.19", "gap_at_Γ_eV": {"r²SCAN+rVV10": 5.46, "PBE0-D3(BJ)": 7.27}}, "atoms_about_M_at_the_top_Å": "P(M) 0.00 0.00 0.00; O 0.25 -0.48 -1.44; O 0.10 1.53 0.11; O 0.38 -0.91 1.19; H(H) 1.41 -0.81 1.13; O(X) 2.19 0.09 0.13; Br(Y) -2.19 -0.18 0.11; Si 0.87 2.64 1.06; Si -0.35 -1.62 -2.47; Si 3.68 -0.07 -0.38; O 2.32 2.97 0.50; O 3.92 -1.16 -1.56; O 4.39 1.26 -0.98; O 4.61 -0.54 0.87", "rates": {"25 °C": {"log10_prefactor_per_s": 11.7, "log10_rate_once_there_per_s": -8.6, "log10_rate_at_1_bar_per_s": -18.5, "its_range_over_the_methods": [-24.0, -17.4], "free_energy_of_reaction_eV": 0.46}, "400 °C": {"log10_prefactor_per_s": 12.3, "log10_rate_once_there_per_s": 3.3, "log10_rate_at_1_bar_per_s": -5.5, "its_range_over_the_methods": [-7.9, -5.0], "free_energy_of_reaction_eV": 1.03}, "900 °C": {"log10_prefactor_per_s": 12.5, "log10_rate_once_there_per_s": 7.4, "log10_rate_at_1_bar_per_s": -0.9, "its_range_over_the_methods": [-2.3, -0.7], "free_energy_of_reaction_eV": 1.76}}}, "doubts": ["Some of these results are doubtful; see the notes after them."], "notes_on_the_results": {"doubts": ["The path's stretches weren't all joined by saddles' own descents, so it may have a further hump."]}}, {"cell": 1, "atoms_M_and_X": [36, 82], "chosen_for": "being typical", "outcome": "The path has 2 saddles. With the rest of the film held, the reacting atoms have no unstable vibration at the top, so their softest stands in for it, and any rate is rougher. The products' lowest form is 0.27 eV under the path's own end.", "over_the_free_gas_and_the_bare_film_eV": {"before the top": {"r²SCAN+rVV10": -0.38, "r²SCAN": -0.06, "rev-vdW-DF2": -0.33, "PBE0-D3(BJ)": -0.37}, "top": {"r²SCAN+rVV10": 2.02, "r²SCAN": 2.37, "rev-vdW-DF2": 2.05, "PBE0-D3(BJ)": 2.01}, "products": {"r²SCAN+rVV10": 0.73, "r²SCAN": 1.11, "rev-vdW-DF2": 0.83, "PBE0-D3(BJ)": 0.78}}, "barrier_eV": {"r²SCAN+rVV10": 2.39, "r²SCAN": 2.43, "rev-vdW-DF2": 2.38, "PBE0-D3(BJ)": 2.38}, "r²SCAN+rVV10": {"zero-point_energies_to_add_eV": {"before the top": 0.04, "top": 0.12, "products": 0.15}, "each_step's_start,_saddle_and_end_over_the_path's_start,_at_the_search's_settings,_eV": [[0.0, 1.81, 1.51], [1.85, 2.44, 1.41]], "bare_film": {"M's_neighbours_Å": "O 1.45, O 1.55, O 1.55, O 1.59", "X's_neighbours_Å": "P 1.59, P 1.60", "angles_at_X_from_M_degrees": [133], "distances_Å": {"M–X": 1.59}, "Bader_charges": {"M": 3.78, "X": -1.57}, "gap_at_Γ_eV": {"r²SCAN+rVV10": 5.77, "PBE0-D3(BJ)": 7.79}}, "before the top": {"distances_Å": {"M–X": 1.59, "M–Y": 6.88, "Y–H": 1.43, "X–H": 7.46}, "Bader_charges": {"M": 3.78, "X": -1.57, "Y": -0.12, "H": 0.15}, "Y's_neighbours_Å": "H 1.43", "gap_at_Γ_eV": {"r²SCAN+rVV10": 5.67, "PBE0-D3(BJ)": 7.41}}, "top": {"distances_Å": {"M–X": 2.34, "M–Y": 2.17, "Y–H": 3.89, "X–H": 1.71}, "Bader_charges": {"M": 3.38, "X": -1.49, "Y": -0.35, "H": 0.71}, "other_bonds_changed": {"made": {"O–H(H)": 1}}, "gap_at_Γ_eV": {"r²SCAN+rVV10": 4.59, "PBE0-D3(BJ)": 6.6}}, "products": {"distances_Å": {"M–X": 3.62, "M–Y": 2.14, "Y–H": 2.99, "X–H": 0.98}, "Bader_charges": {"M": 3.35, "X": -1.45, "Y": -0.36, "H": 0.69}, "Y's_neighbours_Å": "P 2.14", "gap_at_Γ_eV": {"r²SCAN+rVV10": 5.76, "PBE0-D3(BJ)": 7.79}}, "atoms_about_M_at_the_top_Å": "P(M) 0.00 0.00 0.00; O -0.10 -1.22 0.90; O -0.31 1.31 0.75; O 1.12 0.17 -1.05; H(H) 0.50 1.44 1.32; Br(Y) -1.66 -0.42 -1.33; O(X) 1.84 0.38 1.39; Si 1.00 0.80 -2.58; P 3.08 -0.43 1.10; O 2.65 -1.95 1.28; O -1.60 -3.16 -0.12; O 3.85 -0.23 -0.12; O -4.28 0.70 -0.82; O 0.39 4.36 1.53; O 4.08 -0.23 2.36; O 0.53 2.88 3.75", "rates": {"25 °C": {"log10_prefactor_per_s": 10.1, "log10_rate_once_there_per_s": -30.4, "log10_rate_at_1_bar_per_s": -31.5, "its_range_over_the_methods": [-37.5, -31.4], "free_energy_of_reaction_eV": 1.34}, "400 °C": {"log10_prefactor_per_s": 10.6, "log10_rate_once_there_per_s": -7.3, "log10_rate_at_1_bar_per_s": -11.4, "its_range_over_the_methods": [-14.1, -11.4], "free_energy_of_reaction_eV": 1.93}, "900 °C": {"log10_prefactor_per_s": 10.8, "log10_rate_once_there_per_s": 0.5, "log10_rate_at_1_bar_per_s": -4.5, "its_range_over_the_methods": [-6.0, -4.5], "free_energy_of_reaction_eV": 2.68}}}, "doubts": ["Some of these results are doubtful; see the notes after them."], "notes_on_the_results": {"doubts": ["The path's stretches weren't all joined by saddles' own descents, so it may have a further hump."]}}, {"cell": 2, "atoms_M_and_X": [34, 103], "chosen_for": "being typical", "outcome": "The path has 3 saddles. The barrier counts from another minimum of the molecule's, which lies 0.72 eV under the path's start. The products' lowest form is 0.27 eV under the path's own end.", "over_the_free_gas_and_the_bare_film_eV": {"before the top": {"r²SCAN+rVV10": -0.38, "r²SCAN": -0.06, "rev-vdW-DF2": -0.32, "PBE0-D3(BJ)": -0.39}, "top": {"r²SCAN+rVV10": 2.0, "r²SCAN": 2.34, "rev-vdW-DF2": 1.94, "PBE0-D3(BJ)": 2.04}, "products": {"r²SCAN+rVV10": 0.51, "r²SCAN": 0.83, "rev-vdW-DF2": 0.48, "PBE0-D3(BJ)": 0.49}}, "barrier_eV": {"r²SCAN+rVV10": 2.37, "r²SCAN": 2.4, "rev-vdW-DF2": 2.26, "PBE0-D3(BJ)": 2.42}, "r²SCAN+rVV10": {"zero-point_energies_to_add_eV": {"before the top": 0.05, "top": 0.1, "products": 0.14}, "top's_imaginary_wavenumber_with_the_rest_of_the_film_held_per_cm": 187, "each_step's_start,_saddle_and_end_over_the_path's_start,_at_the_search's_settings,_eV": [[0.0, 0.3, 0.2], [0.2, 1.04, 0.65], [1.1, 1.68, 0.5]], "bare_film": {"M's_neighbours_Å": "O 1.46, O 1.56, O 1.56, O 1.57", "X's_neighbours_Å": "P 1.56, Si 1.62", "angles_at_X_from_M_degrees": [144], "distances_Å": {"M–X": 1.56}, "Bader_charges": {"M": 3.77, "X": -1.6}, "gap_at_Γ_eV": {"r²SCAN+rVV10": 5.94, "PBE0-D3(BJ)": 7.93}}, "before the top": {"distances_Å": {"M–X": 1.55, "M–Y": 4.42, "Y–H": 1.45, "X–H": 4.26}, "Bader_charges": {"M": 3.79, "X": -1.6, "Y": -0.25, "H": 0.26}, "Y's_neighbours_Å": "H 1.45", "gap_at_Γ_eV": {"r²SCAN+rVV10": 4.97, "PBE0-D3(BJ)": 6.65}}, "top": {"distances_Å": {"M–X": 2.18, "M–Y": 2.22, "Y–H": 3.73, "X–H": 1.57}, "Bader_charges": {"M": 3.34, "X": -1.51, "Y": -0.37, "H": 0.67}, "other_bonds_changed": {"made": {"O–H(H)": 1}}, "gap_at_Γ_eV": {"r²SCAN+rVV10": 5.64, "PBE0-D3(BJ)": 7.4}}, "products": {"distances_Å": {"M–X": 3.64, "M–Y": 2.18, "Y–H": 4.59, "X–H": 0.97}, "Bader_charges": {"M": 3.32, "X": -1.47, "Y": -0.37, "H": 0.67}, "Y's_neighbours_Å": "P 2.18", "gap_at_Γ_eV": {"r²SCAN+rVV10": 5.55, "PBE0-D3(BJ)": 7.31}}, "atoms_about_M_at_the_top_Å": "P(M) 0.00 0.00 0.00; O 0.09 1.52 -0.22; O -0.38 -0.69 -1.32; O -0.31 -0.48 1.44; H(H) -1.30 -0.22 1.50; O(X) -2.13 0.34 0.30; Br(Y) 2.15 -0.53 0.13; Si 0.78 2.59 0.84; Si -0.28 -2.22 -1.90; O 2.33 2.28 0.95; Si -3.55 -0.24 -0.09; O -1.81 -2.75 1.66; O -1.43 0.90 3.74; O -3.78 -0.47 -1.66; O -0.64 -1.62 3.81; O -3.78 -1.81 0.51; P -3.29 -2.26 1.90; O -3.39 -1.24 2.94; O -4.82 0.66 0.40", "rates": {"25 °C": {"log10_prefactor_per_s": 11.2, "log10_rate_once_there_per_s": -29.0, "log10_rate_at_1_bar_per_s": -30.6, "its_range_over_the_methods": [-36.4, -29.6], "free_energy_of_reaction_eV": 1.1}, "400 °C": {"log10_prefactor_per_s": 11.6, "log10_rate_once_there_per_s": -6.2, "log10_rate_at_1_bar_per_s": -10.9, "its_range_over_the_methods": [-13.5, -10.5], "free_energy_of_reaction_eV": 1.67}, "900 °C": {"log10_prefactor_per_s": 11.7, "log10_rate_once_there_per_s": 1.5, "log10_rate_at_1_bar_per_s": -4.1, "its_range_over_the_methods": [-5.6, -3.9], "free_energy_of_reaction_eV": 2.4}}}, "doubts": ["Some of these results are doubtful; see the notes after them."], "notes_on_the_results": {"doubts": ["The path's stretches weren't all joined by saddles' own descents, so it may have a further hump."]}}, {"cell": 2, "atoms_M_and_X": [36, 48], "chosen_for": "a low top and low products", "outcome": "The path has 3 saddles.", "over_the_free_gas_and_the_bare_film_eV": {"before the top": {"r²SCAN+rVV10": -0.33, "r²SCAN": -0.02, "rev-vdW-DF2": -0.24, "PBE0-D3(BJ)": -0.34}, "top": {"r²SCAN+rVV10": 1.24, "r²SCAN": 1.56, "rev-vdW-DF2": 1.15, "PBE0-D3(BJ)": 1.25}, "products": {"r²SCAN+rVV10": -0.21, "r²SCAN": 0.09, "rev-vdW-DF2": -0.21, "PBE0-D3(BJ)": -0.23}}, "barrier_eV": {"r²SCAN+rVV10": 1.57, "r²SCAN": 1.58, "rev-vdW-DF2": 1.39, "PBE0-D3(BJ)": 1.59}, "r²SCAN+rVV10": {"zero-point_energies_to_add_eV": {"before the top": 0.05, "top": 0.11, "products": 0.14}, "top's_imaginary_wavenumber_with_the_rest_of_the_film_held_per_cm": 39, "each_step's_start,_saddle_and_end_over_the_path's_start,_at_the_search's_settings,_eV": [[0.0, 1.34, 1.28], [1.28, 1.32, 1.21], [1.21, 1.58, 0.14]], "bare_film": {"M's_neighbours_Å": "O 1.45, O 1.57, O 1.58, O 1.59", "X's_neighbours_Å": "P 1.59, Si 1.65", "angles_at_X_from_M_degrees": [136], "distances_Å": {"M–X": 1.59}, "Bader_charges": {"M": 3.76, "X": -1.6}, "gap_at_Γ_eV": {"r²SCAN+rVV10": 5.94, "PBE0-D3(BJ)": 7.93}}, "before the top": {"distances_Å": {"M–X": 1.58, "M–Y": 3.63, "Y–H": 1.44, "X–H": 4.18}, "Bader_charges": {"M": 3.77, "X": -1.6, "Y": -0.18, "H": 0.19}, "Y's_neighbours_Å": "H 1.44", "gap_at_Γ_eV": {"r²SCAN+rVV10": 5.2, "PBE0-D3(BJ)": 6.87}}, "top": {"distances_Å": {"M–X": 2.19, "M–Y": 2.21, "Y–H": 3.8, "X–H": 1.81}, "Bader_charges": {"M": 3.36, "X": -1.53, "Y": -0.36, "H": 0.69}, "other_bonds_changed": {"made": {"O–H(H)": 1}}, "gap_at_Γ_eV": {"r²SCAN+rVV10": 5.33, "PBE0-D3(BJ)": 7.24}}, "products": {"distances_Å": {"M–X": 3.05, "M–Y": 2.16, "Y–H": 4.59, "X–H": 0.98}, "Bader_charges": {"M": 3.33, "X": -1.48, "Y": -0.34, "H": 0.67}, "Y's_neighbours_Å": "P 2.16", "gap_at_Γ_eV": {"r²SCAN+rVV10": 5.8, "PBE0-D3(BJ)": 7.57}}, "atoms_about_M_at_the_top_Å": "P(M) 0.00 0.00 0.00; O -1.46 0.41 -0.24; O 0.95 1.00 0.69; O 0.68 -1.06 -0.92; H(H) 0.81 -0.56 -1.77; O(X) 0.24 1.16 -1.84; Br(Y) -0.43 -1.30 1.74; Si 0.87 2.61 1.08; Si -2.65 0.19 -1.36; O -2.07 -0.48 -2.69; Si 1.26 1.83 -2.86; O 2.54 0.79 -3.00; O 1.78 3.31 -2.35; O 2.85 -1.87 -3.08; O 0.75 2.07 -4.41", "rates": {"25 °C": {"log10_prefactor_per_s": 11.0, "log10_rate_once_there_per_s": -15.5, "log10_rate_at_1_bar_per_s": -17.9, "its_range_over_the_methods": [-23.3, -16.3], "free_energy_of_reaction_eV": 0.38}, "400 °C": {"log10_prefactor_per_s": 11.6, "log10_rate_once_there_per_s": -0.2, "log10_rate_at_1_bar_per_s": -5.2, "its_range_over_the_methods": [-7.5, -4.5], "free_energy_of_reaction_eV": 0.94}, "900 °C": {"log10_prefactor_per_s": 11.7, "log10_rate_once_there_per_s": 5.0, "log10_rate_at_1_bar_per_s": -0.7, "its_range_over_the_methods": [-2.1, -0.3], "free_energy_of_reaction_eV": 1.66}}}}, {"cell": 3, "atoms_M_and_X": [34, 59], "chosen_for": "being typical", "outcome": "The path has one saddle. With the rest of the film held, the reacting atoms have no unstable vibration at the top, so their softest stands in for it, and any rate is rougher. The products' lowest form is 0.29 eV under the path's own end.", "over_the_free_gas_and_the_bare_film_eV": {"before the top": {"r²SCAN+rVV10": -0.43, "r²SCAN": -0.1, "rev-vdW-DF2": -0.4, "PBE0-D3(BJ)": -0.43}, "top": {"r²SCAN+rVV10": 2.06, "r²SCAN": 2.41, "rev-vdW-DF2": 1.95, "PBE0-D3(BJ)": 2.14}, "products": {"r²SCAN+rVV10": 1.08, "r²SCAN": 1.42, "rev-vdW-DF2": 0.9, "PBE0-D3(BJ)": 1.1}}, "barrier_eV": {"r²SCAN+rVV10": 2.49, "r²SCAN": 2.51, "rev-vdW-DF2": 2.34, "PBE0-D3(BJ)": 2.57}, "r²SCAN+rVV10": {"zero-point_energies_to_add_eV": {"before the top": 0.04, "top": 0.1, "products": 0.15}, "bare_film": {"M's_neighbours_Å": "O 1.46, O 1.54, O 1.56, O 1.57", "X's_neighbours_Å": "P 1.54, Si 1.64", "angles_at_X_from_M_degrees": [157], "distances_Å": {"M–X": 1.54}, "Bader_charges": {"M": 3.77, "X": -1.61}, "gap_at_Γ_eV": {"r²SCAN+rVV10": 5.85, "PBE0-D3(BJ)": 7.85}}, "before the top": {"distances_Å": {"M–X": 1.54, "M–Y": 3.99, "Y–H": 1.43, "X–H": 2.54}, "Bader_charges": {"M": 3.77, "X": -1.61, "Y": -0.12, "H": 0.14}, "Y's_neighbours_Å": "H 1.43", "gap_at_Γ_eV": {"r²SCAN+rVV10": 5.66, "PBE0-D3(BJ)": 7.38}}, "top": {"distances_Å": {"M–X": 1.8, "M–Y": 2.76, "Y–H": 2.01, "X–H": 1.01}, "Bader_charges": {"M": 3.49, "X": -1.48, "Y": -0.54, "H": 0.65}, "gap_at_Γ_eV": {"r²SCAN+rVV10": 3.89, "PBE0-D3(BJ)": 5.55}}, "products": {"distances_Å": {"M–X": 3.0, "M–Y": 2.17, "Y–H": 4.16, "X–H": 0.96}, "Bader_charges": {"M": 3.34, "X": -1.45, "Y": -0.35, "H": 0.64}, "Y's_neighbours_Å": "P 2.17", "gap_at_Γ_eV": {"r²SCAN+rVV10": 5.57, "PBE0-D3(BJ)": 7.55}}, "atoms_about_M_at_the_top_Å": "P(M) 0.00 0.00 0.00; O 1.07 -1.01 0.01; O -1.33 -0.29 -0.74; O -0.47 0.11 1.50; O(X) 0.63 0.83 -1.47; H(H) 0.28 1.78 -1.40; Br(Y) -0.47 2.71 0.22; Si 0.05 -0.56 2.91; Si 2.00 0.61 -2.49; O 2.63 -0.84 -2.24; O 2.85 1.88 -2.03; O 1.30 0.84 -3.91; O -0.69 2.57 -3.37", "rates": {"25 °C": {"log10_prefactor_per_s": 10.7, "log10_rate_once_there_per_s": -31.5, "log10_rate_at_1_bar_per_s": -31.8, "its_range_over_the_methods": [-37.4, -29.7], "free_energy_of_reaction_eV": 1.69}, "400 °C": {"log10_prefactor_per_s": 11.0, "log10_rate_once_there_per_s": -7.6, "log10_rate_at_1_bar_per_s": -11.2, "its_range_over_the_methods": [-13.8, -10.4], "free_energy_of_reaction_eV": 2.27}, "900 °C": {"log10_prefactor_per_s": 11.1, "log10_rate_once_there_per_s": 0.4, "log10_rate_at_1_bar_per_s": -4.2, "its_range_over_the_methods": [-5.7, -3.7], "free_energy_of_reaction_eV": 3.0}}}}], "run_times": ["r²SCAN+rVV10 relaxation of the film alone, in VASP, 3 runs (110 atoms): 235 to 274 s each on 16 vCPUs (Intel Xeon).", "a search for the reaction's paths with the learned potential PET-MAD and D3(BJ), 12 runs (112 to 113 atoms): 3,585 to 20,558 s each on 8 vCPUs (AMD EPYC, Intel Xeon).", "a search for the reaction's paths with the learned potential PET-MAD and D3(BJ), 3 runs (113 atoms): 3,620 to 5,134 s each on 32 vCPUs (AMD EPYC).", "a search from other gases' saddles with the learned potential PET-MAD and D3(BJ), 3 runs (112 atoms): 3,015 to 6,225 s each on 8 vCPUs (AMD EPYC, Intel Xeon).", "a search for the ways between a path's saddles with the learned potential PET-MAD and D3(BJ), 3 runs (112 atoms): 344 to 454 s each on 8 vCPUs (Intel Xeon).", "r²SCAN+rVV10 search for the saddle and its two sides, in VASP, with the learned potential PET-MAD choosing the steps, 6 runs (112 atoms): 1,667 to 6,213 s each on 16 vCPUs (AMD EPYC, Intel Xeon).", "r²SCAN+rVV10 relaxation of the products, in VASP, with the learned potential PET-MAD choosing the steps, 9 runs (112 atoms): 124 to 256 s each on 16 vCPUs (AMD EPYC, Intel Xeon).", "a search for the products' other forms with the learned potential PET-MAD and D3(BJ), 6 runs (112 atoms): 159 to 259 s each on 4 vCPUs (AMD EPYC).", "r²SCAN+rVV10 relaxation of the film once the gas is taken out, in VASP, with the learned potential PET-MAD choosing the steps, 8 runs (110 atoms): 204 to 1,058 s each on 16 vCPUs (AMD EPYC, Intel Xeon).", "a search for the molecule's other poses with the learned potential PET-MAD and D3(BJ), 6 runs (112 atoms): 51 to 108 s each on 4 vCPUs (AMD EPYC, Intel Xeon).", "single points in r²SCAN+rVV10, then rev-vdW-DF2, then r²SCAN, then PBE0-D3(BJ), in VASP, 22 runs (2 to 112 atoms): 338 to 1,932 s each on 16 vCPUs (AMD EPYC, Intel Xeon).", "r²SCAN+rVV10 vibrations of the reacting atoms, by finite differences, in VASP, 24 runs (110 to 112 atoms): 587 to 1,871 s each on 16 vCPUs (AMD EPYC, Intel Xeon).", "r²SCAN+rVV10 single points with no spin, opposed spins and as a triplet, in VASP, 12 runs (112 atoms): 430 to 2,712 s each on 16 vCPUs (AMD EPYC, Intel Xeon).", "r²SCAN+rVV10 relaxation and vibrations of the free gas, in VASP (2 atoms): 370 s on 16 vCPUs (AMD EPYC)."]}